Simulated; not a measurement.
{"formula": "MnFeSe2", "space_group": "P-4m2", "property": "lattice thermal conductivity", "of": {"temperature_K": 300}, "method": {"name": "the phonons' Boltzmann equation with three-phonon, four-phonon and isotope scattering but none by spins, and wave-like tunnelling between branches, on forces from r²SCAN+rVV10", "program": "The DFT code, phono3py 4.13 and FourPhonon 1.3, with our own scripts for the force constants", "known_error": "In our test of r²SCAN+rVV10 near 300 K on 14 crystals of layers or chains, and none of molecules, it was typically a factor of 1.4 from the measured value, and mostly too high. None of those was a metal or a magnet, or held hydrogen."}, "notes": ["The crystal is taken as perfectly ordered, and any mixing of its elements on one kind of site, as in a solid solution, would usually lower the conductivity, and greatly if their masses differ widely.", "The conductivity is a mean over directions, for the perfect lattice as it is at 0 K, whether or not that survives to this temperature.", "The force constants were fitted to the forces in 48 randomly displaced supercells, with Born charges found by perturbation theory with PBEsol+U, on the crystal as relaxed in that, with a U of 3.5 eV on Fe and 3.9 eV on Mn.", "Across weak bonds the value is the least sure: in three layered crystals, other random supercells moved it by 11 to 24%, and the ratio of the best direction to the worst by up to 37%.", "The strongest bonds set the cubic forces' share, which says little of a loosely held atom.", "The carriers' medians are weighted by the heat that each mode carries, and that of the free path needn't be the product of the other two. These medians follow whichever modes still carry the heat, so more scattering can raise them.", "The carriers' speed along a direction is only its part that way, and the figures that name no direction are of the mean.", "Branches are counted from the lowest at each wavevector.", "The phonons' mesh has 3,757 wavevectors, and a listed mode's share of the heat is that of all its equivalent wavevectors together. The modes nearest Γ also stand for the longer waves that the mesh misses, so their shares, and those of the lowest frequencies, depend on the mesh. The four-phonon rates are sampled at random, so the lifetime and share of a mode that is scattered mostly that way can be far off.", "Tunnelling between branches is in the conductivity, and is left out of the shares of the heat and of the medians.", "The grains' walls are taken to scatter every phonon. The values by axis within one grain include tunnelling.", "The heat capacity and the diffusivity too are the vibrations' alone.", "Wavevectors q are in the reciprocal axes of the conventional cell.", "The remaining notes are on the crystal's structure and ground state.", "r²SCAN's large moments can open a gap in a chalcogenide or pnictide of Fe, Co or Ni that is really a metal, as FeSe is, though a real gap may also be over twice as wide.", "r²SCAN+rVV10 can choose the wrong magnetic order, or give one to a crystal that really has none."], "caution": "Some of these results are doubtful; see the notes after them.", "structure": {"cell": {"a": 3.998, "c": 5.512}, "sites": [["Mn", "1a", 0, 0, 0], ["Fe", "1b", 0.5, 0.5, 0], ["Se", "2g", 0, 0.5, 0.2641]], "relaxed_in": "r²SCAN+rVV10", "starting_structure": "a calculated one from the Alexandria database"}, "values": {"conductivity_W_per_m_K": 8.0, "conductivity_by_axis_W_per_m_K": {"a": 11, "b": 11, "c": 2.0}, "isotopically_pure_conductivity_W_per_m_K": 8.1, "conductivity_in_100_nm_grains_W_per_m_K": 4.8, "conductivity_by_axis_within_one_100_nm_grain_W_per_m_K": {"a": 6.7, "b": 6.7, "c": 1.1}, "frequency_below_which_heat_is_carried_in_100_nm_grains_cm-1": {"50%": 54, "90%": 166}, "percent_of_heat_by_the_lowest_three_branches_in_100_nm_grains": 79, "lattice_thermal_diffusivity_mm2_per_s": 4.5, "isochoric_heat_capacity_MJ_per_m3_K": 1.77, "heat_carriers": {"median_free_path_nm": 55, "median_speed_km_per_s": 1.8, "median_lifetime_ps": 28, "percent_of_heat_capacity_that_carries_half_the_heat": 2.2}, "heat_carriers_along_the_best_direction": {"median_speed_km_per_s": 1.5, "median_lifetime_ps": 24, "percent_of_heat_capacity_that_carries_half_the_heat": 1.4}, "heat_carriers_along_the_worst_direction": {"median_speed_km_per_s": 1.0, "median_lifetime_ps": 45, "percent_of_heat_capacity_that_carries_half_the_heat": 0.35}, "frequency_below_which_heat_is_carried_cm-1": {"50%": 42, "90%": 115}, "percent_of_heat_by_frequency_cm-1": {"0 to 20": 17, "20 to 40": 31, "40 to 60": 25, "60 to 80": 9, "80 to 100": 5, "100 to 120": 4, "120 to 140": 2, "140 to 160": 1, "160 to 180": 2, "over 180": 5}, "percent_of_heat_by_branch": {"1": 20, "2": 28, "3": 39, "4": 3, "5": 3, "6": 0, "7 to 12": 6}, "modes_that_carry_the_most_heat": [{"branch": 3, "at": "q = (1/17, 0, 0)", "equivalent_wavevectors": 4, "frequency_cm-1": 17, "speed_km_per_s": 3.5, "lifetime_ps": 370, "percent_of_heat": 6.0}, {"branch": 3, "at": "q = (1/17, 0, 1/13)", "equivalent_wavevectors": 8, "frequency_cm-1": 21, "speed_km_per_s": 3.1, "lifetime_ps": 120, "percent_of_heat": 2.6}, {"branch": 2, "at": "q = (1/17, 1/17, 0)", "equivalent_wavevectors": 4, "frequency_cm-1": 13, "speed_km_per_s": 1.9, "lifetime_ps": 430, "percent_of_heat": 1.8}, {"branch": 3, "at": "q = (1/17, 1/17, 1/13)", "equivalent_wavevectors": 8, "frequency_cm-1": 30, "speed_km_per_s": 3.7, "lifetime_ps": 66, "percent_of_heat": 1.8}, {"branch": 3, "at": "q = (2/17, 1/17, 1/13)", "equivalent_wavevectors": 16, "frequency_cm-1": 43, "speed_km_per_s": 3.4, "lifetime_ps": 38, "percent_of_heat": 1.5}, {"branch": 2, "at": "q = (2/17, 1/17, 1/13)", "equivalent_wavevectors": 16, "frequency_cm-1": 24, "speed_km_per_s": 2.4, "lifetime_ps": 76, "percent_of_heat": 1.5}, {"branch": 2, "at": "q = (1/17, 0, 0)", "equivalent_wavevectors": 4, "frequency_cm-1": 13, "speed_km_per_s": 2.7, "lifetime_ps": 150, "percent_of_heat": 1.4}, {"branch": 3, "at": "q = (1/17, 1/17, 0)", "equivalent_wavevectors": 4, "frequency_cm-1": 28, "speed_km_per_s": 3.9, "lifetime_ps": 74, "percent_of_heat": 1.3}], "heat_capacity_weighted_anharmonic_linewidth_percent_of_frequency": 1.0, "cubic_forces_at_classical_thermal_displacements_percent_of_harmonic": 21, "four_phonon_percent_of_heat_carrying_phonons_scattering": 16, "tunnelling_percent_of_conductivity": 1}, "ground_state": {"method": "r²SCAN+rVV10", "program": "dft", "energy_above_hull_meV_per_atom": 87, "magnetic_order": "antiferromagnetic"}, "notes_on_the_results": {"notes": ["The forces are those of the antiferromagnetic state that was calculated, at 0 K. Its spins then have less symmetry than the crystal, so the fit averages the force constants over their domains, and misses the harmonic forces by 9.9%. Heat that the spins carry is left out, and so is their scattering of phonons. That scattering would lower the lattice's part, above all where the spins are disordered. In our test at 300 K, MnF₂, MnO and MnTe, and NiO and Fe₂O₃ with a U, came out at 0.7 to 1.4 times their measured conductivities, but Cr₂O₃ at 3.4 times.", "The conductivity would be 23% higher without four-phonon scattering, and 11% lower in the relaxation-time approximation.", "Our own correction for the longest sound waves, which phono3py's mesh samples poorly, gives 8% of the conductivity.", "By the fitted force constants, the lowest optical mode at Γ is 109 cm⁻¹, moving the atoms mostly perpendicular to c, with 74% of its kinetic energy on Se, 16% on Mn and 11% on Fe; and the lowest mode of the waves that double the cell, at Z, is 32 cm⁻¹, moving the atoms mostly perpendicular to c, with 57% of its kinetic energy on Se, 22% on Fe and 21% on Mn. Under 40 cm⁻¹ the fit can be off by tens of cm⁻¹, and can hide a weak instability. A mode can be low because its atoms are heavy, so these shares needn't show which atom is held most loosely.", "A separate calculation of its harmonic spectrum, by frozen waves, found no imaginary mode at its own wavevectors.", "The remaining notes are on the crystal's structure and ground state.", "The crystal's relaxation moved far from the starting structure.", "In its magnetic order, a distortion strains the crystal by up to 1.7% and shifts atoms by up to 0.07 Å, which is averaged out in the structure that is given."]}, "run_times": {"this_property": ["Drawing of randomly displaced supercells: 1 s on 4 vCPUs (AMD EPYC).", "r²SCAN+rVV10 single point, 52 runs (spin-polarised): from 37 s (48 atoms, 6 k-points) to 3.8 min (80 atoms, 12 k-points) on 16 vCPUs (Intel Xeon), summing to 1.7 h.", "PBEsol+U single point, 4 runs (16 atoms, spin-polarised): from 18 s (3×3×3 k-mesh, light settings) to 31 s (24 k-points) on 4 vCPUs (Intel Xeon), summing to 1.7 min.", "PBEsol+U search for the lowest filling of the orbitals, 2 runs (16 atoms, 8 k-points, spin-polarised, light settings): 24 to 83 s each on 4 vCPUs (Intel Xeon).", "PBEsol+U relaxation (16 atoms, 24 k-points, spin-polarised, 8 steps): 99 s on 4 vCPUs (Intel Xeon).", "PBEsol+U relaxation, 2 runs (16 atoms, spin-polarised, 2 steps): 21 s (32 k-points) and 27 s (96 k-points) on 16 vCPUs (Intel Xeon).", "PBEsol+U single point with band energies, 3 runs (16 atoms, 96 k-points, spin-polarised): from 26 s (bands at 18 k-points) to 30 s (bands at 10 k-points) on 16 vCPUs (Intel Xeon), summing to 85 s.", "PBEsol+U DFPT permittivity and Born charges with their ground state (16 atoms, 48 k-points, 288-point k-mesh for the field's response in a reduced basis, spin-polarised): 21 min on 16 vCPUs (Intel Xeon).", "phono3py and FourPhonon, phonon Boltzmann transport with three-phonon scattering and randomly sampled four-phonon processes, after a fit of force constants to given forces (4 atoms, 3,757 three-phonon q-points): 2.0 min on 16 vCPUs (AMD EPYC).", "Together these used 34 vCPU-hours."]}}